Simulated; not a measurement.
{"formula": "PdCr3Te8", "space_group": "R-3m", "property": "plasma frequency and Fermi velocity", "method": {"name": "r²SCAN+rVV10", "program": "The DFT code and BoltzTraP2 26.3.1", "known_error": "In our tests on 28 metals, its plasma frequencies missed the measured ones by 13% in the median and were mostly too high, most of all in the magnets Fe and FeSn, at 1.7 and 2.6 times the measured."}, "notes": ["BoltzTraP2 interpolated the bands from 3588 irreducible k-points. The sums over the Fermi surface are at 300 K, without spin–orbit coupling. The plasma frequency is Drude's, unscreened. All electrons are taken to have one mean free path λ, which isn't calculated. Correlations that make electrons heavier are left out.", "These are the figures of the magnetic order that is given, and can change much with that order.", "The remaining notes are on the crystal's structure and ground state.", "r²SCAN+rVV10 can give a metal moments that are too large, or that the real one lacks, and can choose the wrong order."], "values": {"plasma_frequency_eV": 3.36, "rms_fermi_velocity_1e5_m_per_s": 5.47, "resistivity_times_mean_free_path_1e-16_ohm_m2": 25.4, "lowest_plasma_frequency_eV": 2.41, "highest_plasma_frequency_eV": 3.75, "resistivity_times_mean_free_path_along_best_axis_1e-16_ohm_m2": 20.2, "resistivity_times_mean_free_path_along_worst_axis_1e-16_ohm_m2": 52.5, "spin_polarisation_of_current_percent": 0}, "structure": {"cell": {"a": 7.603, "c": 19.124}, "sites": [["Pd", "3a", 0, 0, 0], ["Cr", "9e", 0.5, 0, 0], ["Te", "6c", 0, 0, 0.251], ["Te", "18h", 0.1661, 0.8339, 0.5847]], "relaxed_in": "r²SCAN+rVV10", "starting_structure": "a calculated one from the Alexandria database"}, "ground_state": {"method": "r²SCAN+rVV10", "program": "dft", "energy_above_hull_meV_per_atom": 43, "magnetic_order": "ferromagnetic"}, "notes_on_the_results": {"notes": ["The plasma frequency is 3.75 eV in the ab plane and 2.41 along c, with a root mean square of 3.36.", "The resistivity times λ is 20.2 × 10⁻¹⁶ Ω m² in the ab plane and 52.5 along c, with a harmonic mean of 25.4.", "The mean plasma frequency is 2.37 eV for the majority spin and 2.38 eV for the minority spin, which add in squares. In these sums the two spins have 0.22 and 0.16 states per eV and atom, with root-mean-square velocities of 5.06 and 5.98 × 10⁵ m/s. With one relaxation time, the current's spin polarisation is 0%."]}, "run_times": {"this_property": ["r²SCAN+rVV10 single point with band energies, 19 runs (12 atoms, 400 k-points, spin-polarised): from 23 s (bands at 32 k-points) to 83 s (bands at 320 k-points) on 16 vCPUs (AMD EPYC), summing to 19 min.", "BoltzTraP2, band interpolation and Boltzmann transport, 5 runs (12 atoms, 11 bands): from 6 s (32 irreducible k-points) to 16 s (1,313 irreducible k-points) on 4 vCPUs (Intel Xeon), summing to 45 s.", "BoltzTraP2, band interpolation and Boltzmann transport (12 atoms, 11 bands, 3,588 irreducible k-points): 50 s on 32 vCPUs (Intel Xeon).", "Together these used 5.5 vCPU-hours."]}}